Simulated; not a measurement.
{"material": "amorphous Si₇₄Al₂₆ oxynitride with 68% N", "family": "silicate glasses and oxynitrides", "design": {"base": "Si", "second": "Al", "second_percent": 26, "third": null, "third_percent": 0, "fourth": null, "fourth_percent": 0, "nitrogen": 68}, "nominal_atomic_percent": {"Al": 10.85, "N": 39.61, "O": 18.64, "Si": 30.89}, "method": "One cell of this glass, which learned potentials quenched from the melt and DFT then relaxed. One cell's values scatter about the glass's. Springs kept the hot anions from pairing. So fast a quench leaves more disorder than a real glass has, and the composition may really crystallise or unmix. VASP then calculated the cells in r²SCAN+rVV10 at one k-point, without spin. A cell counts as relaxed if no force is over 0.15 eV/Å. A learned potential proposes how the ions follow a strain or a field, and directions in which it slides are pinned. That can leave one cell's modulus a fifth too high. The moduli are Voigt's averages, an upper bound. Neighbours are counted within 1.32 times the cation's usual distance to its three nearest anions, and their means are over the cations. The mean bond length averages each kind of bond's median. The formation energy is from the elements' crystals and molecules, whose runs had their own cutoff and k-meshes, with no correction. The electrons' responses are plain r²SCAN's. The spectrum is of independent electrons on a finer mesh, with the empty bands raised by HSE06's shift. Tauc's line is fitted where α is 30,000 to 200,000 per cm, and no gap is given where it ends well below the cells' lowest transitions. The index is at 633 nm, from ε∞ in a finite field, with that spectrum's dispersion.", "check_against_measurements": {"summary": "Against measurements on dense films and bulk glasses of oxides and oxynitrides, this method's mean error, and its root-mean-square error in a change, were: density 1% low and 5% (45 cases); Young's modulus 18% low and 21% (29 cases); index 1% high and 3% (34 cases); dielectric constant κ 3% low and 37% (76 cases); Tauc gap 13% low and 23% (31 cases, and 1 with no value). Over amorphous materials of all sorts, they were 1% high and 2% for 50 bond lengths, and 1% high and 13% for 53 coordination numbers. No formation energy or thermal conductivity was compared.", "properties": {"density": {"bar": "met", "least_change_taken_as_resolved": "12%"}, "Young's modulus": {"bar": "missed, with an error in a change of 21% (23% among films), against a bar of 11% and 64% for predicting no change", "least_change_taken_as_resolved": "26%"}, "refractive index": {"bar": "missed, with an error in a change of 4.1% among films, against a bar of 3.5% and 19% for predicting no change", "least_change_taken_as_resolved": "7%"}, "dielectric constant κ": {"bar": "missed, with an error in a change of 37% (45% among films), against a bar of 15% and 90% for predicting no change", "least_change_taken_as_resolved": "45%"}, "Tauc gap": {"bar": "missed, with an error in a change of 23%, against a bar of 9% and 39% for predicting no change", "least_change_taken_as_resolved": "26%"}, "mean bond length": {"bar": "missed, with an error in a change of 2.7% among films, against a bar of 2% and 22% for predicting no change", "least_change_taken_as_resolved": "4%"}, "mean coordination number": {"bar": "missed, with an error in a change of 13% (15% among films), against a bar of 10% and 69% for predicting no change", "least_change_taken_as_resolved": "17%"}}}, "atoms_in_the_cell": {"Al": 11, "N": 39, "O": 18, "Si": 30}, "density_g_per_cm3": 2.95, "youngs_modulus_gpa": 203.904, "mean_coordination": 4.098, "mean_bond_length_angstrom": 1.76, "formation_energy_ev_per_atom": -1.672, "static_dielectric_constant": 8.423, "refractive_index": 1.893, "tauc_gap_ev": 5.06, "bulk_modulus_gpa": 134.487, "shear_modulus_gpa": 81.738, "electronic_dielectric_constant": 3.5, "hse06_gap_between_levels_at_gamma_ev": 4.287, "failures": [], "structure_from_the_learned_potential": {"cubic_cell_side_angstrom": 10.373, "positions_angstrom": {"Al": [[5.609, 1.284, 5.252], [0.003, 1.797, 3.556], [5.916, 10.233, 2.1], [2.141, 6.415, 8.751], [8.071, 8.174, 3.174], [3.806, 5.878, 6.791], [0.066, 6.999, 6.045], [6.679, 2.788, 10.076], [1.441, 3.296, 8.239], [5.187, 5.83, 9.646], [5.719, 10.118, 9.796]], "N": [[1.447, 0.847, 0.831], [8.607, 6.933, 6.769], [4.42, 7.711, 5.999], [9.401, 2.115, 2.114], [0.492, 5.469, 5.013], [4.543, 0.114, 0.836], [7.112, 6.469, 9.453], [6.794, 1.624, 1.255], [6.742, 2.342, 6.307], [9.061, 8.644, 8.781], [0.608, 4.025, 1.123], [4.988, 4.369, 6.809], [0.858, 0.051, 8.43], [3.151, 5.32, 1.357], [6.782, 7.629, 4.478], [3.082, 2.626, 0.877], [1.234, 0.88, 5.834], [2.115, 8.799, 4.641], [0.323, 3.303, 6.804], [2.651, 8.271, 1.922], [7.063, 9.095, 0.305], [0.025, 8.88, 6.257], [7.569, 4.873, 5.463], [3.23, 9.704, 7.024], [2.87, 0.61, 3.078], [5.12, 7.007, 0.766], [8.198, 3.848, 0.297], [1.442, 2.899, 4.094], [2.879, 2.162, 7.781], [3.96, 2.062, 5.291], [9.237, 7.189, 4.228], [5.3, 4.056, 10.181], [9.133, 4.6, 3.07], [0.7, 6.432, 2.254], [8.903, 0.767, 7.159], [6.07, 10.268, 6.409], [1.934, 6.959, 6.95], [1.408, 6.895, 10.304], [9.132, 0.468, 0.045]], "O": [[9.224, 2.424, 4.885], [7.739, 7.128, 1.806], [5.306, 8.955, 8.579], [0.563, 2.415, 9.551], [10.333, 0.04, 3.776], [2.678, 4.356, 6.134], [7.395, 4.056, 8.224], [4.722, 9.074, 3.502], [3.958, 6.349, 8.508], [9.979, 8.646, 1.075], [6.581, 1.206, 8.895], [1.943, 4.707, 8.994], [7.817, 10.001, 2.598], [5.707, 1.048, 3.477], [4.931, 3.459, 2.426], [9.423, 5.804, 8.99], [7.113, 3.059, 3.622], [4.31, 6.619, 3.443]], "Si": [[9.328, 3.74, 1.581], [7.911, 6.623, 5.289], [8.37, 0.94, 1.544], [2.7, 8.274, 6.191], [2.58, 1.69, 4.413], [8.296, 3.829, 4.333], [3.135, 0.933, 1.314], [8.109, 4.955, 9.44], [7.13, 1.005, 7.273], [6.101, 2.409, 2.623], [0.727, 9.762, 5.03], [3.825, 6.846, 1.847], [4.148, 3.936, 1.049], [3.774, 3.125, 6.618], [0.387, 0.763, 9.899], [1.026, 7.812, 1.294], [10.152, 5.92, 3.54], [2.188, 0.638, 7.368], [1.43, 2.636, 0.647], [8.795, 9.186, 0.004], [9.968, 1.88, 6.318], [5.137, 7.672, 4.381], [3.024, 9.275, 3.256], [9.85, 9.684, 7.625], [6.651, 3.986, 6.697], [8.506, 7.077, 8.391], [1.172, 4.027, 5.431], [6.729, 7.422, 0.594], [4.905, 9.225, 7.062], [1.461, 5.496, 0.999]]}}, "structure_relaxed_by_dft": {"cubic_cell_side_angstrom": 10.357, "positions_angstrom": {"Al": [[5.604, 1.286, 5.243], [0.001, 1.785, 3.549], [5.89, 10.208, 2.113], [2.151, 6.406, 8.736], [8.056, 8.171, 3.166], [3.791, 5.864, 6.771], [0.081, 6.983, 6.038], [6.66, 2.79, 10.052], [1.435, 3.303, 8.229], [5.175, 5.816, 9.639], [5.702, 10.091, 9.782]], "N": [[1.441, 0.84, 0.83], [8.594, 6.924, 6.757], [4.419, 7.7, 5.989], [9.384, 2.11, 2.112], [0.516, 5.476, 4.997], [4.528, 0.094, 0.837], [7.1, 6.459, 9.44], [6.772, 1.628, 1.248], [6.735, 2.338, 6.301], [9.051, 8.626, 8.774], [0.607, 4.015, 1.128], [4.986, 4.373, 6.792], [0.863, 0.044, 8.421], [3.137, 5.309, 1.35], [6.766, 7.605, 4.461], [3.077, 2.618, 0.867], [1.23, 0.877, 5.829], [2.125, 8.793, 4.636], [0.321, 3.304, 6.792], [2.638, 8.253, 1.922], [7.047, 9.087, 0.303], [0.045, 8.857, 6.257], [7.567, 4.865, 5.462], [3.232, 9.692, 7.016], [2.868, 0.612, 3.078], [5.111, 6.996, 0.772], [8.186, 3.841, 0.3], [1.438, 2.894, 4.091], [2.867, 2.166, 7.777], [3.954, 2.06, 5.294], [9.226, 7.192, 4.22], [5.283, 4.051, 10.161], [9.126, 4.592, 3.077], [0.673, 6.427, 2.224], [8.894, 0.76, 7.148], [6.064, 10.251, 6.395], [1.943, 6.937, 6.935], [1.409, 6.9, 10.274], [9.106, 0.48, 0.03]], "O": [[9.211, 2.416, 4.879], [7.739, 7.119, 1.795], [5.308, 8.923, 8.564], [0.556, 2.409, 9.529], [10.32, 0.028, 3.765], [2.672, 4.35, 6.146], [7.384, 4.044, 8.218], [4.724, 9.053, 3.477], [3.959, 6.331, 8.492], [9.971, 8.657, 1.07], [6.563, 1.199, 8.881], [1.933, 4.701, 9.012], [7.794, 9.985, 2.59], [5.685, 1.051, 3.472], [4.916, 3.463, 2.425], [9.415, 5.794, 8.976], [7.101, 3.046, 3.621], [4.285, 6.605, 3.442]], "Si": [[9.315, 3.737, 1.584], [7.906, 6.616, 5.274], [8.346, 0.949, 1.533], [2.697, 8.261, 6.185], [2.581, 1.691, 4.409], [8.281, 3.82, 4.33], [3.131, 0.929, 1.311], [8.101, 4.943, 9.428], [7.123, 1.0, 7.261], [6.089, 2.412, 2.615], [0.728, 9.74, 5.024], [3.808, 6.83, 1.842], [4.134, 3.928, 1.044], [3.781, 3.121, 6.622], [0.381, 0.755, 9.886], [1.022, 7.805, 1.278], [10.139, 5.92, 3.533], [2.186, 0.637, 7.365], [1.425, 2.629, 0.644], [8.775, 9.182, 0.007], [9.96, 1.876, 6.313], [5.125, 7.653, 4.37], [3.02, 9.261, 3.243], [9.837, 9.665, 7.617], [6.648, 3.981, 6.687], [8.493, 7.065, 8.376], [1.172, 4.024, 5.418], [6.715, 7.417, 0.594], [4.905, 9.204, 7.05], [1.45, 5.489, 0.972]]}}, "run_times": ["melt and quench on the learned potential PET-MAD-S 1.6 (with VASP's single points, to correct its pressure), 6 runs (96 to 103 atoms): 4,133 to 4,605 s each on 4 vCPUs (Intel Xeon).", "r²SCAN+rVV10 relaxation in VASP, 6 runs (96 to 103 atoms): 281 to 454 s each on 16 vCPUs (AMD EPYC).", "r²SCAN response to a field in VASP, 4 runs (96 to 103 atoms): 607 to 1,044 s each on 16 vCPUs (AMD EPYC).", "r²SCAN+rVV10 force constants in VASP, 4 runs (96 to 103 atoms): 397 to 590 s each on 16 vCPUs (AMD EPYC, Intel Xeon).", "r²SCAN+rVV10 elastic constants in VASP, 6 runs (96 to 103 atoms): 381 to 813 s each on 16 vCPUs (AMD EPYC).", "HSE06 levels in VASP, 4 runs (96 to 103 atoms): 80 to 176 s each on 16 vCPUs (AMD EPYC, Intel Xeon).", "r²SCAN optical spectrum in VASP, 4 runs (96 to 103 atoms): 243 to 470 s each on 16 vCPUs (AMD EPYC)."]}